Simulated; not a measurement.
{"reaction": "AsH2 → AsH + H", "what": "Loss of H from arsenic dihydride as a radical, in the gas", "about": "Each species is calculated as one uncharged molecule in vacuum, in its lowest form found, whatever its form in a real solid, liquid or vapour. Molecules are chosen to fill series, and some have never been made.", "series": ["Loss of H from MH2 as a radical, in the gas", "Loss of X from AsX2 as a radical, in the gas", "Loss of H from AsHₙ as a radical, in the gas"], "method": {"program": "The DFT code, in Gaussian basis sets, with all electrons and scalar relativity (X2C).", "structures": "Shapes, conformers and spins were searched with the learned potential OrbMol-v2. The lowest few of each spin were then relaxed in PBE0-D3(BJ), which also gave the harmonic vibrations. That used x2c-TZVPPall on C and H, and the energies' basis on other atoms.", "energies": "Single points on those structures, each with a search for lower electronic states, in x2c-TZVPPall (quadruple zeta from K on) with added diffuse functions, and with no counterpoise correction. Open shells are unrestricted, and so is a singlet where that lowers it. Each species has the spin that is lowest in ωB97M-V, which is the main method. ωB97M(2) is a double hybrid.", "CCSD(T)": "On restricted Hartree–Fock orbitals, in x2c-TZVPPall, plus MP2's change on going to x2c-QZVPPall with added diffuse functions. Hf to Hg instead have cc-pwCVTZ-PP and cc-pwCVQZ-PP, with core potentials. The valence is correlated, with any shells just under it, and the rest is frozen. It isn't extrapolated to a complete basis.", "thermal_terms": "An ideal gas at 1 bar, of rigid rotors with PBE0-D3(BJ)'s unscaled harmonic vibrations. The entropy of modes under about 100 cm⁻¹ is damped by Grimme's formula. Only one conformer counts, so entropies and free energies of floppy molecules are rough. All the methods share these terms, and the spin–orbit shift.", "charges_and_bond_orders": "Intrinsic charges and spin populations come from the DFT code's own form of intrinsic atomic orbitals, and bond orders are Wiberg–Mayer indices in similar orbitals.", "spin_orbit_coupling": "Only degenerate radicals' first-order lowering is counted, from their PBE0 orbitals, or for a free atom from the DFT code's built-in PBE atom."}, "check_against_measurements": "On 36 measured main-group bond enthalpies (nearly all to H, halogens or alkyls, and none of them to Ga or In), ωB97M-V is off by a mean of 10 kJ/mol (3.1%), and passes the marks that were set beforehand. Its changes between like molecules are 18% off, and 40 of the 40 clear ones have the right sign. The other methods' mean errors are PBE0-D3(BJ) 4.7% on 39, r²SCAN-D4 5.4% on 39, ωB97M(2) 3.3%, CCSD(T) 3.3% on 38. Cases that the two ωB97M functionals were probably fitted to don't count for those.", "check_of_the_search": "Of 139 random reactions that were searched again, with 2.5 times the effort and other random starts, 0 of 263 species and 2 of 32 saddles came out over 4 kJ/mol lower. The largest fall in a barrier was 41 kJ/mol (13%). The reaction enthalpies moved by a mean of 0.1 kJ/mol (0.04%). That leaves out 1 whose repeat hadn't ended.", "products_less_reactants": {"enthalpy_at_298_K_kJ_per_mol": {"ωB97M-V": 289.8, "PBE0-D3(BJ)": 284.8, "r²SCAN-D4": 290.5, "ωB97M(2)": 291.0, "CCSD(T)": 287.8}, "agreement": "The 5 values agree on its sign. They span 6 kJ/mol, or 2% of ωB97M-V's.", "its_parts_kJ_per_mol": {"ωB97M-V electronic energy": 304.3, "spin–orbit shift": -0.7, "PBE0-D3(BJ) zero-point energy": -19.2, "heating to 298 K": 5.5}, "PBE0-D3(BJ)_entropy_at_298_K_J_per_mol_K": 97, "ωB97M-V_Gibbs_energy_at_1_bar_kJ_per_mol": {"298 K": 261, "500 K": 240, "700 K": 219}, "D3(BJ)_dispersion's_part_of_PBE0's_value_kJ_per_mol": 1.1}, "the_broken_bond_in_PBE0-D3(BJ)": {"ligand": "H", "distances_Å": {"As–H": 1.523}, "bond_order": 1.0, "relaxed_force_constant_N_per_m": 280, "ligand's_intrinsic_charge_e": -0.01, "ligand's_Bader_charge_e": -0.27, "electronic_energy_to_part_the_unrelaxed_fragments_kJ_per_mol": 299, "their_relaxation_afterwards_kJ_per_mol": {"the rest": 0, "the ligand": 0}}, "ceilings_on_the_rate": {"method": "A rough ceiling, as no path was searched: the equilibrium constant, times the rate at which the two products would rejoin if every collision of hard spheres 5 Å across did so, and at most kT/h. A barrier to rejoining, a change of spin or the need to line up makes the real rate lower, perhaps by powers of ten. It's the forward rate alone, in the high-pressure limit, so a small molecule at a reactor's pressure can be far slower, and a surface far faster. The rates aren't checked against measurements, and an error of 10 kJ/mol changes one 8-fold at 300 °C. The methods share their entropies, whose error can be tenfold too, and isn't in the spread.", "200 °C": {"log10_of_the_rate_per_s": {"ωB97M-V": -16.2, "PBE0-D3(BJ)": -15.7, "r²SCAN-D4": -16.3, "ωB97M(2)": -16.4, "CCSD(T)": -16.0}, "spread_across_methods_in_powers_of_ten": 0.7, "in_ωB97M-V": {"set_by": "the products' parting", "ΔH_kJ_per_mol": 292, "log10_of_the_prefactor_of_exp(−ΔH/RT)_per_s": 16.0}}, "300 °C": {"log10_of_the_rate_per_s": {"ωB97M-V": -10.7, "PBE0-D3(BJ)": -10.2, "r²SCAN-D4": -10.7, "ωB97M(2)": -10.8, "CCSD(T)": -10.5}, "spread_across_methods_in_powers_of_ten": 0.6, "in_ωB97M-V": {"set_by": "the products' parting", "ΔH_kJ_per_mol": 293, "log10_of_the_prefactor_of_exp(−ΔH/RT)_per_s": 16.1}}, "400 °C": {"log10_of_the_rate_per_s": {"ωB97M-V": -6.7, "PBE0-D3(BJ)": -6.3, "r²SCAN-D4": -6.8, "ωB97M(2)": -6.8, "CCSD(T)": -6.6}, "spread_across_methods_in_powers_of_ten": 0.5, "in_ωB97M-V": {"set_by": "the products' parting", "ΔH_kJ_per_mol": 294, "log10_of_the_prefactor_of_exp(−ΔH/RT)_per_s": 16.1}}}, "species": [{"species": "AsH2", "name": "arsenic dihydride", "formula": "H2As", "spin": "doublet", "⟨S²⟩_in_ωB97M-V": 0.753, "starts_relaxed": {"by the learned potential": 8, "by DFT, until clearly higher": 3}, "in_PBE0-D3(BJ)": {"bonds_to_the_centre": [{"ligand": "H", "count": 2, "distances_Å": {"As–H": 1.523}, "bond_order": 1.0, "relaxed_force_constant_N_per_m": 280, "ligand's_intrinsic_charge_e": -0.01}], "angles_degrees": {"H–As–H": [91]}, "centre's_charge_e": {"intrinsic": 0.02, "Bader": 0.55}, "centre's_intrinsic_spin_population": 1.05, "dipole_moment_D": 0.19, "highest_filled_level_eV": -6.86, "orbital_gap_eV": 3.76, "zero_point_energy_kJ_per_mol": 32.2, "entropy_at_298_K_J_per_mol_K": 225, "strongest_harmonic_infrared_bands_[cm⁻¹,km/mol]": [[1001, 18], [2181, 99], [2194, 110]], "atoms_Å": "As 0.000 0.000 0.000; H -0.343 -0.314 1.450; H 1.233 -0.890 0.081"}}, {"species": "AsH", "name": "arsenic monohydride", "formula": "HAs", "spin": "triplet", "⟨S²⟩_in_ωB97M-V": 2.004, "spins_tried": ["singlet", "triplet"], "starts_relaxed": {"by the learned potential": 18, "by DFT, until clearly higher": 2}, "in_PBE0-D3(BJ)": {"bonds_to_the_centre": [{"ligand": "H", "count": 1, "distances_Å": {"As–H": 1.528}, "bond_order": 1.0, "relaxed_force_constant_N_per_m": 274, "ligand's_intrinsic_charge_e": -0.01}], "centre's_charge_e": {"intrinsic": 0.01, "Bader": 0.28}, "centre's_intrinsic_spin_population": 2.05, "dipole_moment_D": 0.14, "highest_filled_level_eV": -6.99, "orbital_gap_eV": 4.14, "zero_point_energy_kJ_per_mol": 12.9, "entropy_at_298_K_J_per_mol_K": 208, "strongest_harmonic_infrared_bands_[cm⁻¹,km/mol]": [[2162, 119]], "atoms_Å": "As 0.000 0.000 0.000; H -1.428 -0.419 0.349"}}, {"species": "H", "name": "hydrogen atom", "formula": "H", "smiles": "[H]", "spin": "doublet", "⟨S²⟩_in_ωB97M-V": 0.75}], "run_times": ["search over shapes, conformers and spins, with the learned potential OrbMol-v2, 2 runs (2 to 3 atoms): 10 to 13 s each on 4 vCPUs (AMD EPYC).", "PBE0-D3(BJ) relaxations and vibrations, in the DFT code, 3 runs (1 to 3 atoms): 4 to 29 s each on 4 vCPUs (AMD EPYC, Intel Xeon).", "single points in four functionals, with PBE0's charges and bond orders, in the DFT code, 3 runs (1 to 3 atoms): 7 to 12 s each on 4 vCPUs (AMD EPYC, Intel Xeon).", "CCSD(T) in a triple-zeta basis, and MP2 in a quadruple-zeta one, in the DFT code, 3 runs (1 to 3 atoms): 2 to 5 s each on 4 vCPUs (AMD EPYC).", "PBE0-D3(BJ) single points of the two unrelaxed fragments, in the DFT code (2 atoms): 7 s on 4 vCPUs (AMD EPYC)."]}